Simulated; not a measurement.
{"material": "amorphous Ti₀.₈Ta₀.₂O₂.₁ on GaN", "family": "amorphous insulators on GaN and silicon carbide", "design": {"channel": "GaN", "host": "Ti", "guest": "Ta", "share": 0.2, "nitrogen": 0}, "what": "one cell of amorphous Ti₀.₈Ta₀.₂O₂.₁", "formula": "Ta6Ti24O63", "method": "Quenched from the melt with the learned potential PET-MAD, which also gave the vibrations, and relaxed with its cell in r²SCAN (our DFT code). The gap with vibrations is from one snapshot, so its difference from the gap at rest is noisy. A gap is at Γ. It passes over one filled level for every 20 anions, and up to as many empty ones that are spread over fewer than ten atoms. The number of empty levels that are passed over is 2 in r²SCAN, 1 in HSE06, and in dielectric-dependent PBE0 1 at rest and 2 in the snapshot. So those four gaps may not all end on the same level. With 1 empty level passed over in each, and the same filled ones, the gaps would be 3.39, 4.61, 5.32 and 5.24 eV. Our DFT code is version 0.2.0, and VASP is version 6.6.1, in our patched build r10. PET-MAD gives forces in two ways, as the gradient of its energy and by a quicker direct prediction, which needn't agree with it. This cell was quenched with the gradient, and the glasses in the method's own check against measurements with the direct forces. The optical permittivity is from r²SCAN in VASP.", "check_against_measurements": {"summary": "Barriers for holes were compared with 18 photoemission values from three groups, mostly of simple oxides on GaN. A change of insulator within one group's values was 0.63 eV off, against 1.03 eV for predicting no change, but among the metal oxides alone it was hardly better than predicting no change. Barriers for electrons failed the same check (1.6 eV off, no better than no change), and oxynitrides, the interface's own dipole and the other properties are unchecked.", "properties": {"barrier for holes": {"bar": "missed, with an error in a change of 0.63 eV, where 0.5 was allowed and predicting no change gives 1.03", "least_change_taken_as_resolved": "0.65 eV"}}, "failed": {"barrier for electrons": "an error in a change of 1.63 eV, against a bar of 0.50 and 1.60 for predicting no change"}}, "known_limit": "Against 12 measured cases on GaN and SiC, ten of this method's conduction edges were within about 0.8 eV, as often high as low. MgO's was about 3 eV too low, and that of an oxide of Al and Ti 1.5 eV too high. So a change in the barrier for electrons between insulators was no better than predicting none.", "caveats": ["By our own rule, a cell is partly crystallised if its cations' strongest Bragg peak is over half a perfect crystal's. Glassy ones have 0.15 to 0.4 of it, and some lie between.", "The hybrid's gaps of these glasses can miss those of real films by about 2 eV either way. Silica's is 9.9 eV against a measured 8.9 (Afanas'ev and Stesmans, 2000), and MgO's barriers on GaN are 2.3 eV for holes and 0.1 for electrons, against a measured 1.2 and 2.8 (Supardan and colleagues, 2019)."], "quench_ps": 13.8, "partly_crystallised": false, "density_g_cm3": 3.815, "optical_permittivity_zz": 4.097, "gap_ev": {"r2scan": 3.486, "hse06": 4.607, "dielectric_dependent_pbe0": 5.322, "dielectric_dependent_pbe0_with_vibrations": 5.355}, "cations": {"Ta": {"anions_around": 5.333, "median_bond_angstrom": 1.954}, "Ti": {"anions_around": 4.75, "median_bond_angstrom": 1.86}}, "largest_force_left_ev_angstrom": 0.033, "structure_from_learned_potential": {"lattice_angstrom": [[11.25, 0.0, 0.0], [0.0, 11.25, 0.0], [0.0, 0.0, 11.25]], "sites_fractional": [["Ti", 0.2394, 0.3111, 0.3365], ["O", 0.1211, 0.4251, 0.3553], ["Ti", 0.3575, 0.0303, 0.8731], ["Ti", 0.0113, 0.1437, 0.243], ["O", 0.8637, 0.1481, 0.1301], ["Ta", 0.8208, 0.6117, 0.1572], ["Ti", 0.5233, 0.7153, 0.6895], ["Ti", 0.7802, 0.7524, 0.6195], ["O", 0.1376, 0.8155, 0.1428], ["Ta", 0.5421, 0.6645, 0.9948], ["O", 0.4883, 0.0194, 0.4798], ["O", 0.834, 0.1055, 0.8539], ["Ti", 0.2353, 0.3089, 0.7818], ["O", 0.9416, 0.2988, 0.2542], ["O", 0.2136, 0.5843, 0.0434], ["O", 0.8284, 0.4801, 0.7706], ["O", 0.9373, 0.9363, 0.0078], ["Ti", 0.39, 0.452, 0.5485], ["O", 0.65, 0.2141, 0.2611], ["O", 0.7447, 0.6432, 0.5043], ["Ti", 0.0941, 0.9875, 0.9945], ["O", 0.3475, 0.7496, 0.3445], ["Ta", 0.6873, 0.2382, 0.6195], ["O", 0.6992, 0.6695, 0.044], ["O", 0.246, 0.9449, 0.9434], ["O", 0.5161, 0.4708, 0.4355], ["O", 0.4629, 0.0571, 0.9933], ["O", 0.8114, 0.8606, 0.4862], ["Ti", 0.447, 0.8851, 0.3767], ["Ti", 0.215, 0.8351, 0.2917], ["O", 0.1019, 0.0817, 0.1213], ["Ta", 0.5283, 0.156, 0.356], ["O", 0.5111, 0.5598, 0.6569], ["Ti", 0.8797, 0.0126, 0.493], ["O", 0.6903, 0.2701, 0.0339], ["O", 0.9547, 0.6315, 0.058], ["Ti", 0.6733, 0.4934, 0.4267], ["Ti", 0.0698, 0.6975, 0.7423], ["O", 0.339, 0.396, 0.7023], ["Ti", 0.5326, 0.9779, 0.6362], ["O", 0.7679, 0.3871, 0.3554], ["O", 0.8206, 0.7755, 0.2323], ["O", 0.9635, 0.0355, 0.6307], ["O", 0.947, 0.4457, 0.5263], ["O", 0.1395, 0.1883, 0.3316], ["O", 0.0654, 0.5338, 0.7366], ["O", 0.5205, 0.0055, 0.2562], ["O", 0.5663, 0.2428, 0.5004], ["O", 0.4408, 0.3407, 0.9846], ["O", 0.951, 0.0398, 0.3523], ["Ti", 0.5391, 0.9622, 0.0966], ["Ta", 0.9553, 0.414, 0.6843], ["O", 0.289, 0.5718, 0.5175], ["O", 0.3047, 0.9612, 0.3158], ["Ti", 0.9632, 0.4329, 0.3575], ["O", 0.3043, 0.1666, 0.8064], ["O", 0.8569, 0.2605, 0.6765], ["O", 0.636, 0.8514, 0.6463], ["O", 0.5897, 0.8162, 0.3529], ["O", 0.7644, 0.1209, 0.5116], ["O", 0.4451, 0.5588, 0.0727], ["O", 0.4253, 0.7976, 0.5577], ["Ti", 0.7342, 0.7522, 0.3602], ["O", 0.3953, 0.2229, 0.3049], ["O", 0.9306, 0.5699, 0.2896], ["O", 0.3066, 0.3347, 0.4823], ["O", 0.6952, 0.4158, 0.5884], ["O", 0.6272, 0.3177, 0.7724], ["O", 0.0669, 0.0876, 0.8695], ["O", 0.0702, 0.2876, 0.7295], ["O", 0.2142, 0.3767, 0.9251], ["O", 0.7869, 0.4487, 0.1304], ["Ti", 0.7754, 0.2942, 0.1861], ["Ti", 0.2719, 0.7282, 0.5176], ["O", 0.4946, 0.8076, 0.0729], ["O", 0.6869, 0.665, 0.7332], ["O", 0.6065, 0.5049, 0.9], ["Ti", 0.5914, 0.3408, 0.9343], ["O", 0.0902, 0.7567, 0.8901], ["Ti", 0.6666, 0.4955, 0.7382], ["Ti", 0.8237, 0.0477, 0.0067], ["O", 0.6901, 0.6028, 0.2941], ["Ta", 0.3132, 0.4436, 0.0445], ["O", 0.9256, 0.7462, 0.6818], ["O", 0.2743, 0.3757, 0.1828], ["O", 0.1959, 0.7472, 0.6611], ["O", 0.6873, 0.9716, 0.0458], ["Ti", 0.1004, 0.6954, 0.0393], ["O", 0.4261, 0.9477, 0.7496], ["O", 0.4814, 0.7158, 0.8442], ["O", 0.6099, 0.1037, 0.6933], ["Ti", 0.96, 0.1362, 0.7575], ["O", 0.146, 0.7943, 0.4296]]}, "structure_after_r2scan": {"lattice_angstrom": [[11.232, 0.045, -0.071], [0.045, 11.327, 0.03], [-0.071, 0.03, 11.093]], "sites_fractional": [["Ti", 0.2406, 0.3071, 0.3436], ["O", 0.1196, 0.4172, 0.3687], ["Ti", 0.3598, 0.0397, 0.8716], ["Ti", 0.0125, 0.143, 0.2461], ["O", 0.8648, 0.15, 0.1294], ["Ta", 0.8232, 0.6096, 0.1544], ["Ti", 0.52, 0.7151, 0.6841], ["Ti", 0.7776, 0.7513, 0.6212], ["O", 0.1374, 0.8294, 0.1299], ["Ta", 0.5394, 0.6667, 0.9921], ["O", 0.4931, 0.016, 0.4794], ["O", 0.8384, 0.1041, 0.8559], ["Ti", 0.2323, 0.3196, 0.7863], ["O", 0.943, 0.2956, 0.2604], ["O", 0.2106, 0.5916, 0.0537], ["O", 0.8248, 0.4788, 0.7768], ["O", 0.944, 0.9319, 0.0096], ["Ti", 0.3921, 0.4516, 0.5485], ["O", 0.6528, 0.2098, 0.2632], ["O", 0.7419, 0.6429, 0.5054], ["Ti", 0.1028, 0.9818, 0.0019], ["O", 0.3484, 0.7502, 0.3312], ["Ta", 0.6865, 0.2382, 0.6213], ["O", 0.697, 0.6685, 0.0435], ["O", 0.2587, 0.9515, 0.9515], ["O", 0.5155, 0.4686, 0.4299], ["O", 0.4768, 0.0649, 0.9835], ["O", 0.8061, 0.8604, 0.4878], ["Ti", 0.4472, 0.8821, 0.3759], ["Ti", 0.2165, 0.8382, 0.2835], ["O", 0.1041, 0.0852, 0.1209], ["Ta", 0.5288, 0.1528, 0.3545], ["O", 0.5113, 0.5582, 0.6528], ["Ti", 0.8761, 0.0112, 0.4931], ["O", 0.6857, 0.2752, 0.0372], ["O", 0.9525, 0.6355, 0.0505], ["Ti", 0.6719, 0.4922, 0.425], ["Ti", 0.0718, 0.6896, 0.7383], ["O", 0.3335, 0.4085, 0.7059], ["Ti", 0.5361, 0.9842, 0.6399], ["O", 0.7668, 0.3855, 0.3539], ["O", 0.825, 0.7716, 0.2322], ["O", 0.9638, 0.034, 0.6295], ["O", 0.9396, 0.4504, 0.5314], ["O", 0.142, 0.1839, 0.337], ["O", 0.0661, 0.5282, 0.7426], ["O", 0.5167, 0.0045, 0.2526], ["O", 0.5628, 0.2401, 0.5023], ["O", 0.4369, 0.346, 0.9941], ["O", 0.9496, 0.0368, 0.352], ["Ti", 0.544, 0.9646, 0.0919], ["Ta", 0.9504, 0.4126, 0.6903], ["O", 0.2903, 0.5663, 0.5007], ["O", 0.3027, 0.962, 0.3216], ["Ti", 0.9622, 0.431, 0.3621], ["O", 0.3046, 0.1795, 0.811], ["O", 0.8556, 0.2604, 0.6776], ["O", 0.6311, 0.8508, 0.6486], ["O", 0.5891, 0.8136, 0.3465], ["O", 0.7613, 0.1201, 0.5107], ["O", 0.4426, 0.5664, 0.075], ["O", 0.4221, 0.7907, 0.5494], ["Ti", 0.735, 0.7501, 0.3583], ["O", 0.3957, 0.2215, 0.302], ["O", 0.9354, 0.5674, 0.2891], ["O", 0.3133, 0.3272, 0.4895], ["O", 0.6935, 0.4147, 0.5883], ["O", 0.6216, 0.3206, 0.7723], ["O", 0.0732, 0.0753, 0.8657], ["O", 0.0676, 0.2862, 0.7369], ["O", 0.2099, 0.3859, 0.9322], ["O", 0.795, 0.4476, 0.1288], ["Ti", 0.7765, 0.2935, 0.1883], ["Ti", 0.27, 0.7216, 0.5064], ["O", 0.496, 0.8133, 0.0648], ["O", 0.6835, 0.6646, 0.7346], ["O", 0.5997, 0.5059, 0.8998], ["Ti", 0.5851, 0.3434, 0.9364], ["O", 0.0984, 0.7575, 0.8833], ["Ti", 0.6624, 0.4956, 0.738], ["Ti", 0.831, 0.043, 0.009], ["O", 0.6922, 0.6012, 0.2915], ["Ta", 0.3108, 0.4499, 0.0528], ["O", 0.9256, 0.7398, 0.6809], ["O", 0.2703, 0.3829, 0.1925], ["O", 0.1955, 0.7353, 0.6515], ["O", 0.6952, 0.9675, 0.0505], ["Ti", 0.0976, 0.7006, 0.0355], ["O", 0.4186, 0.9568, 0.742], ["O", 0.474, 0.7161, 0.8384], ["O", 0.6157, 0.1047, 0.7025], ["Ti", 0.9655, 0.1332, 0.7596], ["O", 0.1436, 0.7888, 0.417]]}, "run_times": ["r²SCAN and HSE06 on the channel's crystal in our DFT code (4 atoms): 11 s on 16 vCPUs (Intel Xeon).", "melt and quench of the insulator on the channel with PET-MAD, 10 runs (270 atoms): 839 to 1,873 s each on 16 vCPUs (AMD EPYC, Intel Xeon).", "r²SCAN relaxation of the stack in our DFT code, 10 runs (360 atoms): 321 to 959 s each on 16 vCPUs (AMD EPYC, Intel Xeon).", "melt, quench and vibrations of the glass with PET-MAD, on its energy's gradient, 6 runs (93 atoms): 1,934 to 2,154 s each on 4 vCPUs (Intel Xeon).", "r²SCAN relaxation of the glass in our DFT code, 6 runs (93 atoms): 143 to 444 s each on 16 vCPUs (AMD EPYC, Intel Xeon).", "levels of the glass in our DFT code, once with HSE06 and twice with dielectric-dependent PBE0, 6 runs (93 atoms): 207 to 388 s each on 16 vCPUs (AMD EPYC, Intel Xeon)."]}